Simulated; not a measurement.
{"formula": "ScHf4N5", "space_group": "I4/m", "property": "optical response and colour of a metal", "method": {"name": "r²SCAN", "program": "dft", "known_error": "In our tests on 21 metals, its reflectance near 633 nm missed the measured one by 4 percentage points in the median, but by 19 to 28 in copper, TiN and AuAl₂, and in an earlier test by 38 in VN."}, "notes": ["The spectrum is that of independent particles, without local fields or spin–orbit coupling. The free electrons' damping isn't calculated, but taken as 0.1 eV. The transitions between bands are smeared by 0.1 eV, and their lifetimes, which would smooth peaks and dips, are left out.", "A reflectance is a flat surface's at normal incidence, and the colour is that of its mirror reflection in daylight. They and ε are means over polarisations. The film is free-standing and has that mean ε, and the sunlight is AM1.5G. The sphere is far smaller than the wavelength, and a value for a range is a mean over photon energy.", "The lowest plasmon is taken as the first energy at which ε₁ rises through zero with an ε₂ under 2, or under 5 if that zero is sharp. The strongest peak of energy loss can lie far higher."], "structure": {"cell": {"a": 7.139, "c": 4.519}, "sites": [["Sc", "2a", 0, 0, 0], ["Hf", "8h", 0.201, 0.3974, 0], ["N", "2b", 0, 0, 0.5], ["N", "8h", 0.0987, 0.6992, 0]], "relaxed_in": "r²SCAN", "starting_structure": "a calculated one from the Alexandria database"}, "values": {"unscreened_plasma_energy_of_free_electrons_eV": 7.84, "least_unscreened_plasma_energy_over_polarisations_eV": 7.58, "polarisation_of_plasmon_and_onset": "none, as they are those of the mean ε", "lowest_plasmon_eV": 3.12, "interband_onset_eV": null, "width_of_clear_window_above_plasmon_eV": 0.19, "reflectance_percent": {"450 nm": 80, "550 nm": 93, "633 nm": 95, "650 nm": 95}, "permittivity_at_633_nm": {"ε1": -13, "ε2": 1.4}, "interband_ε2": {"0.5 eV": 74, "0.75 eV": 14, "1 eV": 5.0, "1.25 eV": 2.3, "1.5 eV": 1.3, "2 eV": 0.55, "3 eV": 0.48, "5 eV": 2.8}, "plasmonic_quality_−ε1/ε2_at_633_nm": 9.2, "colour_CIELAB": {"L*": 97, "a*": -3, "b*": 10, "C*": 11}, "sunlight_absorbed_by_an_opaque_piece_percent": 12, "daylight_through_a_10_nm_film_percent": 71, "width_of_hyperbolic_range_eV": 0.0, "absorption_of_a_small_sphere_in_water_um2_per_um3": {"400 to 700 nm": 69, "700 to 1350 nm": 0.75}, "mean_interband_ε2_from_800_to_2500_nm": 12}, "ground_state": {"method": "r²SCAN", "program": "dft", "energy_above_hull_meV_per_atom": 10, "magnetic_order": "none"}, "notes_on_the_results": {"notes": ["The free electrons' plasma energy is 7.84 eV (7.6 across c and 8.3 along c). With the transitions between bands, the lowest plasmon lies at 3.12 eV, where the mean ε₁ rises through zero and ε₂, with the free electrons' part, is 0.80.", "Up to 8 eV, the mean ε₂ of the transitions between bands has a local peak of 84 at 0.4 eV. It is already over 1 at 0.3 eV, the lowest energy that is looked at, so no onset is given. But it falls under 1 higher up. Counting only energies below 5 eV, it stays there longest from 1.63 eV, and that stretch ends at 3.31 eV. It stays under 1 from the plasmon up to 3.31 eV, which is a clear window of 0.19 eV.", "Between 0.5 and 5 eV, a small sphere of it in water absorbs with its most prominent peak at 2.65 eV, where its cross-section for each volume is 383 μm² per μm³ and ε is −3.5 + 0.63i. The sphere's plasmon needs ε₁ near −3.5 and a small ε₂."]}, "run_times": {"this_property": ["r²SCAN single point with independent-particle optics (10 atoms, 500 k-points, 63 empty bands): 67 min on 4 vCPUs (AMD EPYC)."]}}